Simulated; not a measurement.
{"material": "amorphous Sn₆₀Zn₂₂In₁₂Zr₆ oxide", "family": "amorphous oxide semiconductors", "design": {"base": "Sn", "second": "Zn", "second_percent": 22, "third": "Zr", "third_percent": 6, "fourth": "In", "fourth_percent": 12}, "nominal_atomic_percent": {"In": 4.41, "O": 63.24, "Sn": 22.06, "Zn": 8.09, "Zr": 2.21}, "method": "The learned potential PET-MAD-S 1.6 cooled 6 melts of about 99 atoms (starting temperature 3200 to 3900 K) at 71 to 85 K/ps, with its pressure corrected to DFT's, to 45% of their starting temperature, and then to 300 K in a few ps. r²SCAN+rVV10 then relaxed each glass's atoms and volume at 0 K. Springs kept the hot anions from pairing. So fast a quench leaves more disorder than a real glass has, and the composition may really crystallise or unmix. VASP then calculated the cells in r²SCAN+rVV10 at one k-point, without spin. A cell counts as relaxed if no force is over 0.15 eV/Å. A learned potential proposes how the ions follow a strain or a field, and directions in which it slides are pinned. That can leave one cell's modulus a fifth too high. The moduli are Voigt's averages, an upper bound. Neighbours are counted within 1.32 times the cation's usual distance to its three nearest anions, and their means are over the cations. The mean bond length averages each kind of bond's median. The formation energy is from the elements' crystals and molecules, whose runs had their own cutoff and k-meshes, with no correction. The electrons' responses are plain r²SCAN's. ε∞ is from our DFT code, by perturbation theory on a 3×3×3 mesh, with the cells as VASP had relaxed them. The ions' part of κ is VASP's, with Born charges from a finite field at one k-point. The spectrum is VASP's, of independent electrons on a 3×3×3 mesh, with the empty bands raised by HSE06's shift. Tauc's line is fitted where α is 30,000 to 200,000 per cm, and no gap is given where it ends well below the cells' lowest transitions. The index is at 633 nm, from our DFT code's ε∞, with that spectrum's dispersion.", "check_against_measurements": {"summary": "Against measurements on dense films and bulk glasses of oxides and oxynitrides, this method's mean error, and its root-mean-square error in a change, were: density 1% low and 5% (45 cases); Young's modulus 18% low and 21% (29 cases); index 1% high and 3% (34 cases); dielectric constant κ 3% low and 37% (76 cases); Tauc gap 13% low and 23% (31 cases, and 1 with no value). Over amorphous materials of all sorts, they were 1% high and 2% for 50 bond lengths, and 1% high and 13% for 53 coordination numbers. No formation energy or thermal conductivity was compared. Those cases had ε∞ from VASP's finite field at one k-point, so the index and κ with our DFT code's ε∞ haven't been compared with measurements.", "properties": {"density": {"bar": "met", "least_change_taken_as_resolved": "12%"}, "Young's modulus": {"bar": "missed, with an error in a change of 21% (23% among films), against a bar of 11% and 64% for predicting no change", "least_change_taken_as_resolved": "26%"}, "refractive index": {"bar": "missed, with an error in a change of 4.1% among films, against a bar of 3.5% and 19% for predicting no change", "least_change_taken_as_resolved": "7%"}, "dielectric constant κ": {"bar": "missed, with an error in a change of 37% (45% among films), against a bar of 15% and 90% for predicting no change", "least_change_taken_as_resolved": "57%"}, "mean bond length": {"bar": "missed, with an error in a change of 2.7% among films, against a bar of 2% and 22% for predicting no change", "least_change_taken_as_resolved": "4%"}, "mean coordination number": {"bar": "missed, with an error in a change of 13% (15% among films), against a bar of 10% and 69% for predicting no change", "least_change_taken_as_resolved": "17%"}}}, "density_g_per_cm3": {"mean": 6.389, "standard_error": 0.063, "cells": 6}, "youngs_modulus_gpa": {"mean": 127.846, "standard_error": 5.473, "cells": 6}, "refractive_index": {"mean": 2.129, "standard_error": 0.01, "cells": 4}, "static_dielectric_constant": {"mean": 14.761, "standard_error": 0.126, "cells": 4}, "mean_coordination": {"mean": 5.606, "standard_error": 0.035, "cells": 6}, "mean_bond_length_angstrom": {"mean": 2.072, "standard_error": 0.005, "cells": 6}, "formation_energy_ev_per_atom": {"mean": -1.856, "standard_error": 0.014, "cells": 6}, "reuss_lower_bound_on_youngs_modulus_gpa": 121.068, "neighbours": {"In": {"O": {"number": 6.038, "median_distance_angstrom": 2.171}}, "O": {"In": {"number": 0.419, "median_distance_angstrom": 2.171}, "Sn": {"number": 2.024, "median_distance_angstrom": 2.064}, "Zn": {"number": 0.597, "median_distance_angstrom": 2.007}, "Zr": {"number": 0.219, "median_distance_angstrom": 2.138}}, "Sn": {"O": {"number": 5.794, "median_distance_angstrom": 2.064}}, "Zn": {"O": {"number": 4.667, "median_distance_angstrom": 2.007}}, "Zr": {"O": {"number": 6.308, "median_distance_angstrom": 2.138}}}, "notes_on_the_results": {"remarks": ["HSE06's highest filled and lowest empty levels at Γ, which may be a defect's, lie 2.55, 2.53, 2.73, 2.14 eV apart in the cells. It puts the six levels on each side of the gap 1.16 eV further apart, on average, than r²SCAN does.", "No Tauc gap is given, since the fitted line ends below the cells' lowest transitions.", "The cells' own indices are 2.129, 2.138, 2.102, 2.148, and those cells' mean density is 6.438 g/cm³."]}, "run_times": ["r²SCAN response to a field in our DFT code, 4 runs (98 to 103 atoms): 26 to 35 s each on one H100."]}